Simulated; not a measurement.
{"material": "amorphous Sb₂₃Se₇₇", "nominal_atomic_percent": {"Sb": 23.0, "Se": 77.0}, "how_its_cells_were_made": "A learned potential (a NEP) cooled 6 melts of about 100 atoms (starting temperature 1200 K) at 0.7 K/ps, under 0.3 GPa, and another, PET-MAD, annealed them. VASP, in r²SCAN+rVV10 without spin, then relaxed each glass's atoms and volume at 0 K. The melts were cooled under a load, which was chosen to bring six trial glasses near their measured densities. So fast a quench leaves more disorder than a real glass has, and the composition may really crystallise or unmix.", "cell": "Number 3 of 6. One cell's values scatter about the glass's.", "atoms_in_the_cell": {"Sb": 22, "Se": 75}, "structure": {"method": "A learned potential's quench, last relaxed in r²SCAN+rVV10 by our DFT code.", "cubic_cell_side_angstrom": 14.25, "positions_angstrom": {"Sb": [[9.26, 1.05, 10.37], [7.16, 2.54, 7.75], [2.77, 3.38, 0.13], [2.24, 12.79, 8.26], [11.63, 6.1, 3.56], [7.45, 10.17, 3.92], [4.3, 0.38, 11.07], [5.49, 13.59, 4.03], [13.64, 10.1, 1.36], [9.33, 3.28, 3.08], [12.11, 9.91, 5.16], [0.43, 2.08, 9.34], [4.12, 5.63, 8.31], [7.03, 12.47, 0.61], [3.35, 10.15, 1.15], [8.61, 6.77, 0.81], [12.58, 13.35, 7.33], [8.64, 5.93, 10.79], [12.74, 11.61, 10.59], [7.32, 7.79, 7.7], [2.54, 9.57, 11.27], [6.2, 9.73, 12.22]], "Se": [[2.67, 14.15, 4.5], [4.78, 1.35, 7.42], [0.23, 11.06, 8.74], [0.64, 10.97, 13.57], [10.01, 11.55, 13.7], [11.4, 13.48, 13.46], [11.57, 11.51, 2.2], [7.12, 2.54, 10.44], [0.21, 3.8, 0.2], [2.57, 0.84, 13.7], [4.52, 11.72, 12.18], [14.03, 7.81, 7.1], [12.2, 0.14, 3.89], [6.34, 3.58, 1.14], [4.19, 7.54, 6.5], [4.04, 10.26, 9.19], [1.71, 11.98, 4.49], [11.24, 3.82, 4.73], [5.74, 4.6, 6.57], [4.68, 13.1, 1.63], [0.83, 4.79, 2.87], [9.22, 7.65, 12.69], [3.92, 6.49, 1.03], [12.58, 0.52, 9.53], [1.7, 7.26, 9.93], [5.11, 10.69, 4.89], [3.44, 4.37, 11.7], [10.76, 3.49, 8.97], [6.83, 5.31, 13.8], [8.67, 0.36, 7.95], [0.22, 0.37, 13.76], [6.8, 9.87, 0.57], [9.29, 6.92, 4.52], [4.18, 8.08, 12.64], [5.84, 1.95, 3.7], [14.17, 9.06, 3.81], [11.75, 7.71, 6.49], [10.85, 0.43, 5.82], [1.93, 13.61, 10.68], [7.08, 10.43, 7.84], [8.75, 10.64, 6.19], [8.1, 12.63, 3.04], [10.9, 11.86, 8.73], [5.92, 7.05, 9.74], [10.66, 5.09, 1.23], [12.04, 9.07, 10.85], [12.35, 8.05, 0.28], [9.46, 7.81, 9.2], [8.91, 11.53, 11.59], [7.82, 1.79, 4.99], [7.01, 1.69, 14.07], [1.37, 5.57, 11.5], [13.68, 2.27, 12.69], [13.72, 2.02, 3.8], [3.73, 2.82, 9.83], [1.24, 0.82, 7.25], [1.42, 11.85, 2.08], [4.38, 5.54, 3.12], [2.83, 9.21, 7.42], [10.51, 9.56, 3.06], [10.51, 0.8, 0.74], [5.15, 13.69, 8.7], [13.38, 8.01, 12.45], [7.78, 5.39, 3.57], [1.2, 0.9, 2.77], [3.88, 9.18, 3.52], [7.64, 13.49, 11.47], [2.84, 3.66, 3.16], [0.63, 6.29, 5.36], [2.01, 7.84, 1.49], [1.4, 4.44, 6.58], [11.0, 4.66, 11.03], [9.24, 2.24, 13.61], [13.6, 3.91, 7.68], [9.04, 4.46, 7.73]]}}, "density": {"method": "The volume that VASP's r²SCAN+rVV10 gave after the learned potential's quench.", "known_error": "It was about 4% under the measured density in 32 chalcogenide glasses and films.", "g_per_cm3": 4.94}, "thermal_conductivity": {"method": "Calculated by the harmonic theory of Allen and Feldman, in r²SCAN+rVV10 without spin, by our plane-wave PAW DFT code. That relaxed the cell's atoms again at its volume, to 0.003 eV/Å, and found its force constants by perturbation theory, at 300 eV and Γ. They were interpolated to 4×4×4 wavevectors, with the long-ranged forces of the Born charges. A mode's diffusivity sums its couplings to the others by the heat flux, and we gave that sum's delta function a Gaussian's standard deviation of 0.35 meV, which is four spacings of the lower half of the modes. The modes have Bose–Einstein statistics, and the structure is frozen at every temperature. Anharmonicity, the long free paths of sound waves, any electrons' heat and a film's interfaces are left out.", "known_error": "It usually reads low, and it failed its check on changes. For about 35 chalcogenide glasses and films at room temperature, it gave a median of about 0.75 of the measured value, and 0.6 to 1.15 for eight in ten. Most bulk selenides read about 0.7, as did Ge₂Sb₂Te₅, the best-measured film, while one laboratory's films and two Te-rich glasses mostly read high. It followed the changes among bulk Ge–Ga–Se glasses, but among like tellurides it did worse than assuming none. Other temperatures are unchecked, and many such glasses soften or crystallise below 600 K.", "at_300_k_w_per_m_k": 0.149, "along_x_y_and_z_at_300_k_w_per_m_k": [0.139, 0.152, 0.157], "by_temperature_w_per_m_k": {"100 K": 0.137, "150 K": 0.144, "200 K": 0.147, "250 K": 0.149, "300 K": 0.149, "400 K": 0.15, "500 K": 0.151, "600 K": 0.151}}, "run_times": ["r²SCAN+rVV10 relaxation, perturbation theory with a field and Allen–Feldman sums in our DFT code (97 atoms): 1,224 s on 16 vCPUs (AMD EPYC)."]}